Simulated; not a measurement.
{"material": "amorphous Zr₇₀La₃₀ oxynitride with 20% N", "nominal_atomic_percent": {"La": 11.19, "N": 12.54, "O": 50.17, "Zr": 26.1}, "how_its_cells_were_made": "The learned potential PET-MAD-S 1.6 cooled 6 melts of about 101 atoms (starting temperature 4100 to 4400 K) at 89 to 280 K/ps, with its pressure corrected to DFT's, to 45% of their starting temperature, and then to 300 K in a few ps. VASP, in r²SCAN+rVV10 without spin, then relaxed each glass's atoms and volume at 0 K. Springs kept the hot anions from pairing. So fast a quench leaves more disorder than a real glass has, and the composition may really crystallise or unmix.", "cell": "Number 2 of 6. One cell's values scatter about the glass's.", "atoms_in_the_cell": {"La": 12, "N": 12, "O": 50, "Zr": 25}, "structure": {"method": "A learned potential's quench, last relaxed in r²SCAN+rVV10 by our DFT code.", "cubic_cell_side_angstrom": 11.293, "positions_angstrom": {"La": [[10.42, 10.86, 3.06], [0.34, 8.2, 0.12], [0.28, 9.64, 6.69], [2.77, 0.24, 10.43], [8.05, 1.05, 6.38], [7.55, 8.57, 6.21], [6.86, 3.66, 9.63], [0.67, 2.31, 7.73], [8.76, 4.89, 6.81], [2.82, 4.66, 10.09], [4.19, 9.55, 6.11], [2.73, 0.88, 4.4]], "N": [[3.09, 6.0, 7.99], [10.01, 6.04, 0.1], [5.87, 5.47, 2.83], [11.23, 8.84, 4.44], [9.09, 1.62, 3.68], [3.44, 2.99, 3.21], [9.08, 10.27, 7.12], [5.41, 7.34, 5.83], [6.22, 1.91, 3.07], [2.09, 9.31, 1.85], [4.06, 4.94, 5.21], [4.58, 1.76, 5.78]], "O": [[0.12, 6.74, 2.54], [6.42, 10.62, 5.64], [4.69, 9.89, 11.12], [7.12, 4.0, 5.14], [8.37, 6.68, 5.25], [7.11, 5.46, 11.05], [0.52, 4.56, 8.52], [1.78, 9.48, 9.85], [6.76, 2.0, 7.89], [0.51, 2.39, 10.21], [0.28, 0.81, 1.14], [1.23, 3.77, 5.85], [8.73, 7.0, 2.77], [4.48, 9.05, 8.41], [2.67, 1.5, 8.4], [9.69, 9.39, 1.3], [1.16, 6.27, 4.95], [10.54, 6.63, 6.65], [0.41, 1.1, 4.51], [6.4, 2.37, 0.44], [4.61, 3.76, 8.49], [10.17, 3.11, 0.88], [9.91, 4.83, 4.2], [4.98, 0.95, 9.75], [6.45, 10.32, 1.76], [7.48, 8.17, 8.69], [0.59, 3.65, 2.97], [9.21, 2.7, 9.75], [4.56, 4.53, 0.39], [8.43, 0.78, 0.75], [6.71, 5.32, 7.82], [1.56, 7.96, 7.43], [1.86, 6.78, 10.44], [8.11, 9.85, 3.68], [4.31, 0.62, 1.2], [9.88, 2.66, 6.43], [8.41, 4.33, 2.14], [5.05, 7.89, 2.14], [4.65, 7.13, 10.39], [2.2, 10.78, 6.19], [2.82, 6.14, 2.98], [0.84, 4.57, 0.41], [9.93, 8.29, 9.73], [4.47, 10.62, 3.67], [9.04, 5.2, 9.08], [7.15, 10.46, 9.99], [2.83, 2.52, 0.27], [10.4, 11.18, 9.55], [3.28, 8.35, 4.4], [7.12, 7.94, 0.2]], "Zr": [[8.04, 2.36, 2.04], [2.27, 4.56, 4.12], [8.54, 6.77, 10.22], [4.64, 1.9, 7.88], [1.05, 2.71, 1.17], [10.54, 4.27, 10.21], [4.58, 6.72, 4.0], [8.01, 8.73, 1.95], [10.4, 5.12, 1.87], [1.64, 7.98, 3.35], [4.11, 9.67, 1.83], [6.4, 11.19, 3.64], [10.57, 2.78, 4.5], [7.67, 5.39, 3.7], [5.6, 6.22, 0.83], [2.82, 7.88, 9.09], [10.4, 6.92, 4.58], [10.1, 1.25, 10.93], [1.22, 5.91, 6.98], [6.16, 0.32, 0.06], [8.91, 9.88, 9.09], [4.88, 5.65, 7.02], [5.84, 8.71, 9.86], [4.53, 2.69, 1.47], [5.24, 3.22, 4.55]]}}, "density": {"method": "The volume that VASP's r²SCAN+rVV10 gave after the learned potential's quench.", "known_error": "It was 4% from the measured density (root mean square) in 45 oxide glasses and dense films.", "g_per_cm3": 5.67}, "thermal_conductivity": {"method": "Calculated by the harmonic theory of Allen and Feldman, in r²SCAN+rVV10 without spin, by our plane-wave PAW DFT code. That relaxed the cell's atoms again at its volume, to 0.003 eV/Å, and found its force constants by perturbation theory, at 500 eV and Γ. They were interpolated to 4×4×4 wavevectors, with the long-ranged forces of the Born charges. A mode's diffusivity sums its couplings to the others by the heat flux, and we gave that sum's delta function a Gaussian's standard deviation of 1 meV, which is four spacings of the lower half of the modes. The modes have Bose–Einstein statistics, and the structure is frozen at every temperature. Anharmonicity, the long free paths of sound waves, any electrons' heat and a film's interfaces are left out.", "known_error": "It usually reads low, and it failed its check on films. For about 55 bulk oxide glasses at room temperature, it gave a median 0.8 of the measured value, and 0.65 to 1.1 for eight in ten. About a quarter of those were measured as diffusivities, which we multiplied by our own heat capacities. For 19 oxide and nitride films the median was 0.8 too, but that range was 0.5 to 1.6, and it predicted the changes between one laboratory's films no better than assuming none. In–Zn and In–Ga–Zn oxides read 0.45 to 0.75, and no oxide of Hf or Zr could be checked. Other temperatures are nearly unchecked, and the cold values can be much lower still, as Si₃N₄'s was at 100 K.", "at_300_k_w_per_m_k": 0.798, "along_x_y_and_z_at_300_k_w_per_m_k": [0.828, 0.784, 0.782], "by_temperature_w_per_m_k": {"100 K": 0.418, "150 K": 0.568, "200 K": 0.674, "250 K": 0.747, "300 K": 0.798, "400 K": 0.859, "500 K": 0.891, "600 K": 0.911}}, "dielectric_response": {"method": "Perturbation theory in r²SCAN+rVV10 by our DFT code, on a shifted 2×2×2 mesh, with the ions' part from the harmonic modes at Γ. One soft mode can dominate that part in a cell.", "known_error": "These weren't themselves checked against measurements. In 356 oxide cells both constants were a median 2% above those of a method in VASP, whose static constant erred by about 25% against measured oxides. That one was 1.6 to 1.8 times too high for five of nine films with much La or Zr, and only 0.4 to 0.6 of the four highest measured constants, those of Nb₂O₅, SrTa₂O₆, LaLuO₃ and a bismuth borate.", "electronic_dielectric_constant": 5.0, "static_dielectric_constant": 24.7, "mean_born_charges_e": {"La": 4.32, "N": -3.29, "O": -2.65, "Zr": 4.81}}, "notes_on_the_results": {"remarks": ["1 of the 6 melts showed Bragg peaks at first, and ended amorphous only when cooled again, faster."]}, "run_times": ["r²SCAN+rVV10 relaxation, perturbation theory with a field and Allen–Feldman sums in our DFT code (99 atoms): 656 s on 16 vCPUs (AMD EPYC)."]}